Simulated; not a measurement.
{"material": "amorphous C₉₂H₈ at 3.156 g/cm³", "nominal_atomic_percent": {"C": 92.0, "H": 8.0}, "how_its_cells_were_made": "Learned potentials (NEPs) cooled 6 melts of about 105 atoms (starting temperature 4000 K) at 8.8 to 560 K/ps, at the stated density. Of several coolings of each, the amorphous one of lowest energy was annealed by the learned potential PET-MAD. The amorphous ones were 5 from NEP89. VASP, in r²SCAN+rVV10 without spin, then relaxed each glass's atoms at 0 K. Springs hindered gas molecules from forming while it was hot. The density is an input. So fast a quench leaves far more dangling bonds than a real film has, and the composition may really crystallise or unmix.", "remarks": ["Some of these results are doubtful; see the notes after them."], "cell": "Number 1 of 5. One cell's values scatter about the glass's.", "atoms_in_the_cell": {"C": 96, "H": 8}, "structure": {"method": "A learned potential's quench, last relaxed in r²SCAN+rVV10 by our DFT code.", "cubic_cell_side_angstrom": 8.485, "positions_angstrom": {"C": [[2.39, 5.07, 7.83], [0.93, 1.92, 6.35], [4.08, 0.27, 3.09], [6.05, 0.14, 8.27], [5.41, 3.25, 4.46], [7.68, 1.7, 1.66], [0.81, 6.81, 7.58], [1.2, 8.1, 2.86], [3.46, 6.13, 5.67], [5.41, 0.14, 3.9], [3.76, 7.37, 7.83], [4.9, 5.44, 2.59], [2.96, 3.66, 7.52], [2.4, 6.68, 1.27], [3.07, 4.16, 1.46], [6.53, 3.63, 1.84], [6.54, 1.07, 3.67], [0.76, 2.96, 0.11], [0.73, 3.49, 1.58], [7.83, 3.38, 6.87], [0.21, 4.18, 7.74], [1.48, 5.75, 3.44], [8.3, 7.09, 2.47], [0.31, 0.62, 6.75], [2.29, 1.82, 2.46], [2.89, 0.01, 7.11], [4.82, 6.46, 3.73], [3.47, 7.39, 3.58], [2.97, 7.44, 5.0], [7.14, 4.97, 4.96], [0.04, 0.66, 8.23], [7.02, 2.58, 7.93], [1.45, 1.56, 4.91], [5.68, 6.01, 0.01], [5.4, 2.57, 2.03], [1.47, 7.55, 5.19], [7.79, 0.16, 4.32], [7.49, 8.14, 8.47], [3.56, 0.21, 5.69], [1.36, 0.35, 0.5], [7.8, 6.33, 4.9], [3.39, 6.04, 7.2], [6.64, 3.82, 0.37], [2.23, 6.96, 2.79], [4.99, 6.4, 1.32], [1.54, 0.73, 1.97], [6.27, 4.81, 2.68], [3.66, 1.34, 0.72], [1.88, 2.43, 7.66], [6.37, 4.39, 4.04], [5.62, 4.2, 6.69], [2.66, 4.69, 5.21], [6.97, 4.29, 6.22], [0.34, 5.72, 2.5], [2.96, 1.42, 4.92], [1.28, 5.05, 5.68], [0.57, 4.93, 1.33], [7.86, 4.82, 0.29], [6.24, 1.07, 5.96], [6.41, 2.09, 4.78], [4.01, 3.68, 0.21], [4.16, 0.17, 1.51], [8.09, 1.95, 0.23], [2.04, 3.19, 2.13], [4.75, 3.69, 5.78], [3.4, 3.76, 6.08], [7.39, 7.2, 1.24], [7.78, 6.98, 7.55], [1.38, 7.95, 6.64], [7.54, 0.2, 5.84], [2.19, 5.24, 0.86], [7.94, 3.0, 2.27], [5.64, 7.2, 6.1], [6.31, 1.34, 2.12], [1.12, 5.28, 7.16], [3.76, 7.27, 0.89], [3.78, 4.36, 2.77], [0.86, 6.2, 4.84], [7.2, 6.1, 0.14], [4.85, 6.2, 5.25], [0.86, 0.19, 4.28], [3.43, 1.61, 3.46], [4.43, 2.43, 0.84], [5.41, 4.47, 8.18], [6.02, 7.4, 1.84], [2.56, 1.11, 8.19], [5.15, 0.08, 5.46], [1.42, 7.36, 0.4], [2.53, 4.6, 3.68], [7.22, 7.19, 6.13], [5.63, 0.22, 1.29], [6.01, 1.48, 7.41], [5.27, 7.34, 7.6], [5.96, 7.36, 3.35], [7.43, 7.27, 3.77], [4.48, 2.91, 3.24]], "H": [[0.65, 4.21, 5.37], [5.0, 1.86, 7.42], [7.38, 2.55, 4.93], [8.32, 0.93, 2.06], [4.28, 5.49, 7.32], [8.06, 3.04, 3.34], [3.28, 2.3, 5.48], [1.23, 2.39, 4.25]]}}, "density": {"method": "It's an input.", "g_per_cm3": 3.16}, "pressure": {"method": "The static pressure at that density, in r²SCAN+rVV10 by our DFT code.", "known_error": "It was within 1.5 GPa of VASP's in 19 films. It depends on the quench, and isn't a prediction of a deposited film's stress.", "gpa": 5.5}, "thermal_conductivity": {"method": "Calculated by the harmonic theory of Allen and Feldman, in r²SCAN+rVV10 without spin, by our plane-wave PAW DFT code. That relaxed the cell's atoms again at its volume, to 0.003 eV/Å, and found its force constants by perturbation theory, at 500 eV and the k-point (¼, ¼, ¼). They were interpolated to 4×4×4 wavevectors. The long-ranged forces of the Born charges are left out in this cell, where the filled and empty levels at that k-point, which may be a defect's, lie within 0.5 eV, and the levels there are smeared by 0.05 eV. A mode's diffusivity sums its couplings to the others by the heat flux, and we gave that sum's delta function a Gaussian's standard deviation of 3.1 meV, which is four spacings of the lower half of the modes. The modes have Bose–Einstein statistics, and the structure is frozen at every temperature. Anharmonicity, the long free paths of sound waves, any electrons' heat and a film's interfaces are left out.", "known_error": "It failed its check, and can read far too low. For 17 films of silicon nitride, silicon and carbon at room temperature, it gave a median 0.7 of the measured value, and 0.4 to 1.0 for eight in ten. It told them apart no better than one constant does. Hydrogenated silicon came out at a third of the measured value, and a bulk diamond-like carbon at under a tenth. Three carbon films read 0.8 to 1.5 at room temperature, and 0.4 to 0.9 at 100 K.", "cautions": ["Some of these results are doubtful; see the notes after them."], "at_300_k_w_per_m_k": 2.26, "along_x_y_and_z_at_300_k_w_per_m_k": [2.15, 2.01, 2.63], "by_temperature_w_per_m_k": {"100 K": 0.424, "150 K": 0.875, "200 K": 1.37, "250 K": 1.85, "300 K": 2.26, "400 K": 2.91, "500 K": 3.34, "600 K": 3.63}, "notes_on_the_results": {"cautions": ["In this cell, halving or doubling the Gaussian changes the value at 300 K by 15%.", "In this cell, halving or doubling the Gaussian changes the value at 100 K by 48%."]}}, "notes_on_the_results": {"remarks": ["1 of the 6 melts ended with crystallites or stacked layers, and is left out."]}, "run_times": ["r²SCAN+rVV10 relaxation, perturbation theory and Allen–Feldman sums in our DFT code (104 atoms): 275 s on 16 vCPUs (AMD EPYC)."]}